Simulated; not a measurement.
{"formula": "Na2SrV4O12", "space_group": "P4/nbm", "property": "elastic stiffness", "method": {"name": "r²SCAN, from the stresses under strains of about 1% with the atoms relaxed, at 0 K", "program": "dft", "known_error": "In our tests of r²SCAN on semiconductors and insulators without moments, the bulk modulus was typically 6% from the measured one (167 crystals), and the shear modulus 4%, mostly too high (57)."}, "notes": ["The constants are the independent ones, in Voigt's notation, with x along a and y in the plane of a and b.", "The first three moduli are a polycrystal's, as Hill's means of Reuss's and Voigt's bounds, and they give the sound speeds and the Debye temperature. The hydrostatic bulk modulus is a single crystal's, in the limit of zero pressure. The minimum conductivity is Cahill's estimate of what vibrations alone would carry in the same solid fully disordered, at high temperature, and isn't the crystal's.", "An elastically stable crystal can still have unstable vibrations.", "The remaining notes are on the crystal's structure and ground state.", "In a chromate or an alkali metal's vanadate, the gap in r²SCAN can be too wide, as four were by 15 to 23% in our tests."], "values": {"bulk_modulus_GPa": 44.6, "shear_modulus_GPa": 26.4, "young_modulus_GPa": 66.1, "poisson_ratio": 0.25, "elastically_stable": true, "elastic_constants_GPa": {"C11": 87.3, "C12": 29.3, "C13": 28.9, "C33": 59.1, "C44": 30.2, "C66": 25.1}, "density_g_per_cm3": 3.17, "hydrostatic_bulk_modulus_GPa": 43.8, "bulk_modulus_bounds_GPa": [43.8, 45.3], "shear_modulus_bounds_GPa": [25.9, 26.9], "universal_anisotropy_index": 0.22, "bulk_over_shear_modulus": 1.69, "young_moduli_along_x_y_z_GPa": [70.0, 70.0, 44.8], "linear_compressibilities_along_x_y_z_per_TPa": [5.78, 5.78, 11.3], "longitudinal_sound_speed_km_per_s": 5.02, "transverse_sound_speed_km_per_s": 2.89, "mean_sound_speed_km_per_s": 3.2, "debye_temperature_K": 390, "minimum_lattice_thermal_conductivity_W_per_m_K": 1.0}, "structure": {"origin_choice": 2, "cell": {"a": 10.561, "c": 4.97}, "sites": [["Na", "4e", 0, 0, 0], ["Sr", "2a", 0.25, 0.25, 0], ["V", "8l", 0.5332, 0.25, 0.5], ["O", "8m", 0.1326, 0.8674, 0.3451], ["O", "16n", 0.0529, 0.1818, 0.2651]], "relaxed_in": "r²SCAN", "starting_structure": "a measured one from the Crystallography Open Database"}, "ground_state": {"method": "r²SCAN", "program": "dft", "energy_above_hull_meV_per_atom": 0, "magnetic_order": "none"}, "run_times": {"this_property": ["r²SCAN relaxation in a fixed cell for the elastic constants, 5 runs (38 atoms, 32 k-points): from 15 s (2 steps) to 44 s (6 steps) on 16 vCPUs, summing to 2.1 min."]}}